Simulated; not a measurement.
{"title": "The resistivity that dilute Ag adds to CuAl2", "method": "Plane-wave PAW DFT in our DFT code, at 570 eV with a Fermi–Dirac smearing of 0.1 eV. In a small cell of 96 sites, r²SCAN relaxed each defect from one or more shaken starts with no symmetry, and the lowest end was searched for lower electronic and magnetic states in each functional but LAK, which is run without spin, and only where r²SCAN finds no moment. A moment that gains under 0.01 eV is dropped. That form, and up to two within 0.2 eV of it, were then relaxed with their symmetry held in a large cell of 192 sites at the crystal's own lattice, which chose between them. The resistivity is that of a lone defect in the infinite metal, to all orders in the large cell's self-consistent potential (on 3×3×3 k-points), and is averaged over its equivalent sites and orientations. One at.% is one defect for each 100 of the crystal's atoms. PBEsol, RPBE and LAK take the same structure, scaled to their own volume of the crystal. It's the cold, dilute limit, with no phonons, clusters or Kondo effect, and with no spin–orbit coupling unless that is named.", "our tests": "In our r²SCAN tests on about ten symmetric defects in six good metals, a denser mesh or a smearing of 0.04 eV changed the resistivity by at most 2%, and a cell of half the size by at most 4% (or 5% for one very weak scatterer). On 28 impurities' places, about twice as many fresh starts of the same kinds found nothing lower by more than about 0.01 eV, but other kinds of start often did. The functionals' spread is no bound on the error. Where H, B, C, N, O, F, P, S, Cl or Ar stands for a host atom, it was also searched from farther off that site. That found a lower form or pair at about one site in five, as their records say. Other guests had that search only in a few roomy hosts. About 600 of the searched sites also had a wider search in VASP, which led to a still lower form or pair at about 4% of them, so some of the rest probably have one too.", "lab check": "This method passed its lab check on elemental metals. The main method differed from the measured residual resistivities of 67 solutes and vacancies, in 12 elemental metals, by 30% on average, where our limit for passing is 35%. The 6 vacancies were off by a factor of 1.6 on average (5 too high), and the 12 solutes in cobalt by a factor of 1.6 on average (11 too low). The worst was a magnetic solute, too low by a factor of 4.9 in r²SCAN, but within a quarter in three other functionals. The main method differed from 6 less certain values, among them Ru's only two, by a factor of 2.3 on average. We found no measurement for Rh, Ir or a compound.", "host": {"formula": "CuAl2", "structure": "θ phase", "space group": "I4/mcm (140)", "a, b and c in r²SCAN, Å": [6.001, 6.001, 4.8]}, "defects": [{"defect": "Ag on the Cu site", "the added resistivity in the dilute limit, in µΩ·cm per at.%, as a mean over directions": {"r²SCAN": 0.623, "PBEsol": 0.556, "RPBE": 0.532, "LAK": 0.653}, "the methods' range, as % of their mean": 20, "that resistivity along each axis, in r²SCAN": {"a": 0.625, "c": 0.619}, "that resistivity from the small cell, in r²SCAN": {"relaxed": 0.583, "with the host's atoms left on their sites": 0.057}, "the relaxed defect, in r²SCAN": {"nearest atoms' distances from it, Å (and those of their sites in the perfect crystal)": ["2 Cu at 2.47 (2.40)", "8 Al at 2.65 (2.56)"], "largest move of a host atom, Å": 0.09, "swelling of the crystal at a fixed number of sites, Å³, from the stress": 9.4, "Bader charge, e": -2.21, "host atoms' median Bader charges, e": {"Cu": -2.12, "Al": 1.06}}, "search": {"starts": 1}}, {"defect": "Ag on the Al site", "the added resistivity in the dilute limit, in µΩ·cm per at.%, as a mean over directions": {"r²SCAN": 4.07, "PBEsol": 3.67, "RPBE": 3.46, "LAK": 4.25}, "the methods' range, as % of their mean": 20, "that resistivity along each axis, in r²SCAN": {"a": 4.28, "c": 3.66}, "that resistivity from the small cell, in r²SCAN": {"relaxed": 4.04, "with the host's atoms left on their sites": 3.81}, "the relaxed defect, in r²SCAN": {"nearest atoms' distances from it, Å (and those of their sites in the perfect crystal)": ["1 Al at 2.67 (2.56)", "4 Cu at 2.67 (2.60)", "2 Al at 2.88 (2.93)", "4 Al at 3.00 (3.01)", "2 Al at 3.15 (3.14)", "2 Al at 3.31 (3.32)"], "largest move of a host atom, Å": 0.11, "distance from the site's middle, Å": 0.14, "swelling of the crystal at a fixed number of sites, Å³, from the stress": 1.9, "Bader charge, e": -0.6, "host atoms' median Bader charges, e": {"Cu": -2.12, "Al": 1.06}}, "search": {"starts": 1}}], "where it sits": {"about": "Each place's energy over the lowest one's, in eV, with any host atom that it replaces returned to the crystal. Vibrations are left out, and this doesn't say how much dissolves. The energies depend on the host's chemical potentials, and are given at the two outer bounds, where one of its own point defects costs nothing. A compound that forms a second phase first can stop an eV or more short of either. A functional is left out if those defects lack it, or if in it they would form by themselves. A place that is lowest at both bounds is lowest at any composition, and otherwise these don't settle it.", "at the bound that is rich in Cu": {"on the Cu site": {"r²SCAN": 0.85, "PBEsol": 0.74, "RPBE": 0.72}, "on the Al site": {"r²SCAN": 0.0, "PBEsol": 0.0, "RPBE": 0.0}}, "at the bound that is rich in Al": {"on the Cu site": {"r²SCAN": 0.0, "PBEsol": 0.0, "RPBE": 0.0}, "on the Al site": {"r²SCAN": 0.49, "PBEsol": 0.6, "RPBE": 0.41}}, "halfway between those": {"on the Cu site": {"r²SCAN": 0.18, "PBEsol": 0.07, "RPBE": 0.15}, "on the Al site": {"r²SCAN": 0.0, "PBEsol": 0.0, "RPBE": 0.0}}}, "series": ["The resistivity of Ag in place of an atom in conductors for wiring", "The resistivity of foreign atoms on the Cu site of CuAl2", "The resistivity of foreign atoms on the Al site of CuAl2"], "structures, in r²SCAN": {"crystal": {"primitive vectors, Å": [[0.0, 0.0, -4.8004], [3.0007, -3.0007, -2.4002], [-3.0007, -3.0007, 2.4002]], "atoms, Å": ["Cu 0 0 -1.2001", "Cu 0 0 -3.6003", "Al 0.9557 -2.045 -2.4002", "Al -0.9557 -3.9564 -2.4002", "Al -0.9557 -2.045 0", "Al 0.9557 -3.9564 -4.8004"], "supercell, in primitive vectors": [[4, -2, 2], [2, -2, -2], [0, 2, -2]]}, "Ag on the Cu site": {"place in the crystal, Å": [0.0, 0.0, -1.2], "nearest atoms, from there": ["Ag 0 0 0", "Cu 0 0 -2.474", "Cu 0 0 2.474", "Al 0.978 -2.114 -1.261", "Al -0.978 -2.114 1.261", "Al 0.978 2.114 1.261", "Al 2.114 -0.978 1.261", "Al 2.114 0.978 -1.261", "Al -0.978 2.114 -1.261", "Al -2.114 0.978 1.261", "Al -2.114 -0.978 -1.261", "Cu -3.009 -3.009 0", "Cu 3.009 3.009 0", "Cu -3.009 3.009 0", "Cu 3.009 -3.009 0", "Al -0.967 -3.969 -1.198", "Al -3.969 0.967 -1.198", "Al 3.969 0.967 1.198", "Al 3.969 -0.967 -1.198", "Al 0.967 -3.969 1.198", "Al 0.967 3.969 -1.198", "Al -0.967 3.969 1.198", "Al -3.969 -0.967 1.198"]}, "Ag on the Al site": {"place in the crystal, Å": [0.956, -2.045, -2.4], "nearest atoms, from there": ["Ag -0.099 -0.099 0", "Cu -0.996 2.112 1.205", "Cu -0.996 2.112 -1.205", "Cu 2.112 -0.996 -1.205", "Cu 2.112 -0.996 1.205", "Al 1.069 1.069 2.355", "Al 1.069 1.069 -2.355", "Al -1.987 -1.987 0", "Al -1.911 0.017 2.393", "Al 0.017 -1.911 -2.393", "Al -1.911 0.017 -2.393", "Al 0.017 -1.911 2.393", "Al 3.001 1.071 0", "Al 1.071 3.001 0", "Al 1.106 -3.013 0", "Al -3.013 1.106 0", "Cu -0.955 2.049 -3.597", "Cu 2.049 -0.955 -3.597", "Cu -0.955 2.049 3.597", "Cu 2.049 -0.955 3.597", "Cu -0.952 -3.964 1.201", "Cu -0.952 -3.964 -1.201", "Cu -3.964 -0.952 1.201", "Cu -3.964 -0.952 -1.201", "Al 4.127 -1.925 0", "Al -1.925 4.127 0"]}}, "run_times": ["r²SCAN relaxation of the perfect crystal in our DFT code (6 atoms): 16 s on 8 vCPUs (AMD EPYC).", "r²SCAN relaxations from several starts, without symmetry, in our DFT code, 2 runs (96 atoms): 632 to 653 s each on 16 vCPUs (Intel Xeon 6975P-C).", "r²SCAN search for lower electronic states in our DFT code, 2 runs (96 atoms): 481 to 635 s each on 16 vCPUs (Intel Xeon).", "PBEsol stresses of the perfect crystal, for its volume, in our DFT code (6 atoms): 25 s on 8 vCPUs (AMD EPYC).", "PBEsol search for lower electronic states in our DFT code, 2 runs (96 atoms): 281 to 302 s each on 16 vCPUs (AMD EPYC 9755, Intel Xeon 6975P-C).", "RPBE stresses of the perfect crystal, for its volume, in our DFT code (6 atoms): 25 s on 8 vCPUs (AMD EPYC).", "RPBE search for lower electronic states in our DFT code, 2 runs (96 atoms): 230 to 257 s each on 16 vCPUs (Intel Xeon 6975P-C).", "r²SCAN relaxation in our DFT code, 2 runs (192 atoms): 178 to 225 s each on 16 vCPUs (AMD EPYC, Intel Xeon 6975P-C).", "r²SCAN residual resistivity in our DFT code, 6 runs (96 to 192 atoms): 66 to 782 s each on 16 vCPUs (AMD EPYC, Intel Xeon, Intel Xeon 6975P-C).", "PBEsol residual resistivity in our DFT code, 2 runs (192 atoms): 293 to 336 s each on 16 vCPUs (Intel Xeon 6975P-C).", "RPBE residual resistivity in our DFT code, 2 runs (192 atoms): 297 to 308 s each on 16 vCPUs (Intel Xeon 6975P-C).", "LAK stresses of the perfect crystal, for its volume, in our DFT code (6 atoms): 29 s on 8 vCPUs (AMD EPYC).", "LAK residual resistivity in our DFT code, 2 runs (192 atoms): 529 to 547 s each on 16 vCPUs (AMD EPYC 9755, Intel Xeon).", "r²SCAN single point on the perfect supercell in our DFT code, 2 runs (96 to 192 atoms): 13 to 20 s each on 16 vCPUs (AMD EPYC).", "PBEsol single point on the perfect supercell in our DFT code (192 atoms): 22 s on 16 vCPUs (AMD EPYC).", "RPBE single point on the perfect supercell in our DFT code (192 atoms): 16 s on 16 vCPUs (AMD EPYC).", "r²SCAN stresses of the perfect crystal, for its volume, in our DFT code (6 atoms): 40 s on 8 vCPUs (AMD EPYC)."]}